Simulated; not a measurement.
{"formula": "EuMg2Sb2", "space_group": "P-3m1", "property": "electric field gradients and quadrupole couplings", "method": {"name": "r²SCAN+rVV10", "program": "dft", "known_error": "In our tests on 74 crystals, none a known magnet or with a U, 83 quadrupole couplings lay typically 10% from the measured ones, but small ones can be far off, and in four salts with nearly degenerate d orbitals Fe's Mössbauer splittings were mostly 1.6 to 3 times too large."}, "notes": ["The gradients are for atoms at rest. Vzz is the tensor's principal value of largest size. A coupling is the size of eQVzz/h, for the isotope's tabulated quadrupole moment Q (Stone, IAEA, INDC(NDS)-0833, 2021).", "Spin–orbit coupling is left out, which can move the gradients at and beside Eu and Sb. In our tests it moved some heavy elements' by next to nothing, and Bi's in Bi₂Se₃ by over half.", "We haven't compared a gradient at Eu with measurement, so the known error doesn't cover it.", "The gradients are those of the magnetic state, whose order, uneven filling of the orbitals or slight distortion can give a site a gradient or an asymmetry that the structure's symmetry forbids. Where it makes a site's atoms differ, the largest is given. An NQR line leaves out the hyperfine field of that order, which would split it.", "The remaining notes are on the crystal's structure and ground state.", "r²SCAN can make the volume of a compound of divalent Eu 5% too small.", "r²SCAN puts europium's filled 4f states too high, so the real gap may be much wider than r²SCAN's.", "With spin–orbit coupling a gap in r²SCAN+rVV10 is usually too narrow, so it needn't be nearer the real one than the gap without.", "r²SCAN+rVV10 can choose the wrong magnetic order, or give one to a crystal that really has none."], "caution": "The crystal's structure or ground state is in some doubt; see the notes after the results.", "values": {"sites": {"Eu": {"Vzz_1e21_V_per_m2": -0.21, "asymmetry": 0.0, "isotope": "151Eu", "quadrupole_coupling_size_MHz": 4.54, "highest_NQR_line_MHz": 1.36}, "Mg": {"Vzz_1e21_V_per_m2": 0.042, "asymmetry": 0.0, "isotope": "25Mg", "quadrupole_coupling_size_MHz": 0.2, "highest_NQR_line_MHz": 0.06}, "Sb": {"Vzz_1e21_V_per_m2": 0.23, "asymmetry": 0.0, "Vzz_axis": "along c (towards a neighbouring Mg)", "isotope": "121Sb", "quadrupole_coupling_size_MHz": 3.0, "highest_NQR_line_MHz": 0.901}}}, "structure": {"cell": {"a": 4.684, "c": 7.655}, "sites": [["Eu", "1a", 0, 0, 0], ["Mg", "2d", "1/3", "2/3", 0.3695], ["Sb", "2d", "1/3", "2/3", 0.7487]], "relaxed_in": "r²SCAN+rVV10", "starting_structure": "a measured one from the Crystallography Open Database"}, "ground_state": {"method": "r²SCAN+rVV10", "program": "dft", "energy_above_hull_meV_per_atom": 0, "magnetic_order": "antiferromagnetic", "kind_of_order_is_decided_in_this_method": false}, "notes_on_the_results": {"notes": ["By Löwdin's projections, Sb's p orbital along the axis of Vzz holds 1.54 electrons, and the two across it 1.53 each on average. These counts move charge from anions to cations, so they compare only between sites with like neighbours, and to about 0.03 electron. In our tests an imbalance of under 0.2 electron followed the gradient poorly.", "The remaining notes are on the crystal's structure and ground state.", "The magnetic order is undecided, since the lowest states are too close to rank with confidence."]}, "run_times": {"this_property": ["r²SCAN+rVV10 single point with electric field gradients (10 atoms, 432 k-points, spin-polarised): 35 s on 16 vCPUs (AMD EPYC).", "r²SCAN+rVV10 single point (10 atoms, 432 k-points, spin-polarised): 36 s on 16 vCPUs (AMD EPYC).", "Together these used 19 vCPU-minutes."]}}